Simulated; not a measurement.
{"formula": "LaCuO2", "space_group": "R-3m", "property": "barrier to an ion's migration", "of": {"ion": "Cu", "charge": 1, "mechanism": "vacancy", "path": "the easiest"}, "method": {"name": "HSE06 in a supercell, on paths from nudged elastic bands in the learned potential PET-MAD", "program": "The DFT code, with UPET 0.3.1 and ASE 3.30 for the paths", "known_error": "In our tests on 21 barriers of charged defects in insulators, nearly all of them vacancies, HSE06 missed the measured one by 0.16 eV on average and was too low in 17, where r²SCAN missed by 0.13 eV."}, "notes": ["The barrier is the least energy, above the lowest form of one isolated vacancy, at which the hops that were found join into an endless path. The energy to make the vacancy, its binding to other defects, and zero-point motion are left out.", "The supercell has 64 atoms and repeats every 10.5 Å, with the crystal's lattice held. The vacancy is made by removing Cu⁺, against a uniform background charge, so no polaron goes with it. The lattice is r²SCAN's, and HSE06's own could give another barrier. The potential has no notion of charge, so its own energies may be those of another charge.", "The potential's own figures and the size corrections come from structures that the learned potential PET-MAD relaxed and DFT didn't. The potential was trained on r²SCAN, and has no notion of charge.", "Each energy has its own size correction, for the strain between the defect and its periodic copies, which the potential finds in a cell of 256 atoms.", "HSE06 samples the supercell's whole zone with one special k-point.", "The search follows a limited number of forms and hops, and can miss a lower path.", "Fixed settings of the search for hops, unless a run says otherwise: BFGS relaxes the defect's forms to 0.015 eV/Å or for 150 steps, whichever comes first. Each hop is first relaxed halfway along, in up to 5 of the roomiest ways past the atoms in between. Only hops that may bear on a barrier, and a few more, get a band, by one of those ways. Another way gets one only if its middle lies below that band's top, so a lower way can be missed. A band starts with 5 to 9 images between its ends, and has springs of 1 eV/Å² and the improved tangent. FIRE moves it to 0.3 eV/Å or for 25 steps, and then, with its top image climbing and looser limits for the others, to 0.04 eV/Å or for 80 steps. A band that passes a resting place is split there. A top image that hasn't settled is then moved on its own, by BFGS. A hop is given up if its ends relax to other places, if over 0.12 eV/Å is left on its top image, or if an atom jumps over 2.2 Å between images. In a larger cell BFGS relaxes each form and saddle to 0.01 eV/Å or for 110 steps, with a saddle kept from moving along its band. Any band still running 120 minutes into the search is stopped, and so is any relaxation at 180 minutes.", "Fixed settings of DFT's correction of a hop: it takes up to 10 quasi-Newton steps, which start from the potential's force constants and move no atom over 0.2 Å. They end once the next is predicted to change the energy by under 0.02 eV, or 0.06 after the last that is allowed, and that change is added. A saddle whose first forces reach 0.15 eV/Å (rms) is also tested by a step off it, if any step is left. HSE06 takes its own such steps after the semilocal functional's, from that one's geometry and force constants wherever it has settled the cell.", "The remaining notes are on the crystal's structure and ground state.", "r²SCAN binds monovalent Cu in oxides too weakly against divalent Cu and the metal, by about 0.1 eV for each Cu atom in our test against measurement. So it makes Cu₂O unstable against CuO and Cu, though the real one is stable.", "r²SCAN puts Cu's and Ag's filled d levels too high, so such a compound's gap is typically 0.8 to 1.5 eV too narrow, and can close."], "caution": "Some of these results are doubtful; see the notes after them.", "values": {"barrier_eV": 1.62, "path_crosses_the_crystal": "in the ab plane", "hops_calculated_in_DFT": [{"between": "two Cu sites", "length_Å": 3.85, "direction": "along a", "saddle_above_the_lowest_form_eV": 1.62}], "neighbours_of_the_moving_ion": {"at_the_limiting_saddle": "2 O at 1.97 to 2.29 Å, 1 more O at 2.81 Å and 2 La at 2.93 to 3.42 Å", "nearest_other_atom_there": "Cu at 3.02 Å", "nearest_O_there_had_they_not_moved": "2.10 to 2.56 Å", "nearest_O_when_it_is_on_its_lattice_site": "2 at 1.79 Å"}, "size_correction_in_the_barrier_eV": -0.27, "by_the_learned_potential_alone": {"barrier_eV": 1.65, "energies_along_the_limiting_hop_without_size_correction_eV": [0.0, 0.2, 1.06, 1.91, 1.71, 1.92, 1.06, 0.21, 0.0], "limiting_hop_bows_by_Å": 1.0}}, "structure": {"cell": {"a": 3.853, "c": 16.889}, "sites": [["La", "3a", 0, 0, 0], ["Cu", "3b", 0, 0, 0.5], ["O", "6c", 0, 0, 0.3937]], "relaxed_in": "r²SCAN", "starting_structure": "a measured one from the Crystallography Open Database"}, "ground_state": {"method": "r²SCAN", "program": "dft", "energy_above_hull_meV_per_atom": 19, "magnetic_order": "none"}, "notes_on_the_results": {"notes": ["In the potential, and before any correction for the cell's size, the limiting hop has a resting place on the way, 0.21 eV below the saddle.", "For comparison, r²SCAN by the DFT code puts the limiting saddle 1.55 eV above the same form of the vacancy, with the same correction for the cell's size, where HSE06 has 1.62. r²SCAN's forces were already small for the vacancy, which it left as the potential had relaxed it.", "On the vacancy as the potential had relaxed it, HSE06 found forces of 0.19 eV/Å (rms), and took 1 step, which moved atoms by up to 0.02 Å. On the saddle as r²SCAN had relaxed it, HSE06 found forces of 0.14 eV/Å (rms), and took 3 steps, which moved atoms by up to 0.18 Å.", "Of 2 candidate hops, the potential has a finished band for each. With no correction for the cell's size, it has the limiting hop's top at 1.92 eV. The lowest hop that this calculation left to the potential is one of 6.05 Å along ⟨−1 1 1⟩, with its top at 4.30 eV.", "HSE06's barrier was sought only for the easiest path. In the semilocal functional, the easiest path takes 1.55 eV, and joining hops into one network in all three directions takes 4.53 eV, by a calculation that rests partly on structures which only the potential relaxed. The search tries no hop longer than 6.3 Å, and the 4.53 eV hop is nearly that long, so it may have missed a lower path.", "In the supercell the potential has 1.92 eV for the saddle that limits its own easiest path, and on the same structures, with no atom moved, a second potential, PET-OMat, has 1.73 eV."]}, "run_times": {"this_property": ["HSE06 single point, 7 runs: from 6 s (4 atoms, 108 k-points) to 89 s (63 atoms, 1 k-point, charged cell) on 16 vCPUs (AMD EPYC), summing to 6.9 min.", "r²SCAN single point, 4 runs: from 5 s (4 atoms, 108 k-points) to 30 s (63 atoms, 1 k-point, charged cell) on 4 vCPUs (AMD EPYC), summing to 93 s.", "The learned potential PET-MAD, relaxations and nudged elastic bands for a vacancy's hops, then single points of the smaller cell in PET-OMat (63 atoms, at least 2 paths, minima and saddles relaxed again with 255 atoms): 10 min on 16 vCPUs (Intel Xeon).", "The learned potential PET-MAD, finite-difference Hessian to precondition DFT's steps, 2 runs (63 atoms): 73 to 76 s each on 4 vCPUs (AMD EPYC).", "Together these used 4.8 vCPU-hours."]}}